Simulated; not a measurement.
{"formula": "Ga2Al4O9", "space_group": "P-3c1", "property": "Bader charges", "method": {"name": "r²SCAN, with Bader's analysis of the density", "program": "our DFT code", "known_error": "In our tests on over 100 crystals, our DFT code's and VASP's mean charges of an element differed by 0.01 e in the median, and by about 0.3 e at most, in perchlorates, where our DFT code's match a calculation with all the electrons."}, "notes": ["A Bader charge is not an oxidation state: in a salt it's usually smaller, and in an alloy it also counts how the atoms share the space.", "Our own script averages the atoms' charges, and gives any maximum of the density on a bond between two like atoms of a non-metal or metalloid to those atoms.", "The remaining notes are on the crystal's structure and ground state.", "The gap in r²SCAN is typically 20 to 30% too narrow, by our tests."], "values": {"mean_charges_e": {"Ga": 2.01, "Al": 2.59, "O": -1.6}, "mean_basin_volumes_Å3": {"Ga": 6.9, "Al": 3.2, "O": 11.8}}, "structure": {"cell": {"a": 4.834, "c": 13.153}, "sites": [["Ga", "4c", 0, 0, 0.1448], ["Al", "4d", "1/3", "2/3", 0.0181], ["Al", "4d", "1/3", "2/3", 0.3142], ["O", "6f", 0.3159, 0, 0.25], ["O", "12g", 0.0275, 0.3713, 0.918]], "relaxed_in": "r²SCAN", "starting_structure": "a calculated one from the Alexandria database"}, "ground_state": {"method": "r²SCAN", "program": "our DFT code", "energy_above_hull_meV_per_atom": 14, "magnetic_order": "none"}, "run_times": {"this_property": ["Our DFT code, r²SCAN single point with Bader charges (30 atoms, 192 k-points): 10 s on 16 vCPUs (Intel Xeon)."]}}